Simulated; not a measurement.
{"formula": "TiMn2Ir3", "space_group": "Cmmm", "property": "electric field gradients and quadrupole couplings", "method": {"name": "r²SCAN", "program": "dft", "known_error": "These runs use the DFT code's usual PAW data, as the ground state did."}, "notes": ["The gradients are for atoms at rest. Vzz is the tensor's principal value of largest size. A coupling is the size of eQVzz/h, for the isotope's tabulated quadrupole moment Q (Stone, IAEA, INDC(NDS)-0833, 2021). A site's number counts its element's sites in the structure's order.", "Spin–orbit coupling is left out, which can move the gradients at and beside Ir. In our tests it moved some heavy elements' by next to nothing, and Bi's in Bi₂Se₃ by over half.", "The gradients are those of the magnetic state, whose order, uneven filling of the orbitals or slight distortion can give a site a gradient or an asymmetry that the structure's symmetry forbids. Where it makes a site's atoms differ, the largest is given. An NQR line leaves out the hyperfine field of that order, which would split it.", "The remaining notes are on the crystal's structure and ground state.", "r²SCAN can give a metal moments that are too large, or that the real one lacks, and can choose the wrong order.", "r²SCAN's large moments on Mn made several metals' volumes over 5% too large in our tests."], "caution": "Some of these results are doubtful; see the notes after them.", "structure": {"cell": {"a": 4.343, "b": 13.018, "c": 6.096}, "sites": [["Ti", "4i", 0, 0.3361, 0], ["Mn", "2a", 0, 0, 0], ["Mn", "2d", 0, 0, 0.5], ["Mn", "4j", 0, 0.3324, 0.5], ["Ir", "4l", 0, 0.5, 0.2501], ["Ir", "8n", 0, 0.1677, 0.2452]], "relaxed_in": "r²SCAN", "starting_structure": "a calculated one from the Alexandria database"}, "values": {"sites": {"Ti": {"Vzz_1e21_V_per_m2": 0.3, "asymmetry": 0.47, "isotope": "49Ti", "quadrupole_coupling_size_MHz": 1.81, "highest_NQR_line_MHz": 0.379}, "Mn1": {"Vzz_1e21_V_per_m2": -0.07, "asymmetry": 0.8, "isotope": "55Mn", "quadrupole_coupling_size_MHz": 0.529, "highest_NQR_line_MHz": 0.145}, "Mn2": {"Vzz_1e21_V_per_m2": 0.23, "asymmetry": 0.33, "isotope": "55Mn", "quadrupole_coupling_size_MHz": 1.83, "highest_NQR_line_MHz": 0.539}, "Mn3": {"Vzz_1e21_V_per_m2": 0.39, "asymmetry": 0.23, "isotope": "55Mn", "quadrupole_coupling_size_MHz": 3.15, "highest_NQR_line_MHz": 0.934}, "Ir1": {"Vzz_1e21_V_per_m2": 4.02, "asymmetry": 0.72, "Vzz_axis": "along b", "isotope": "191Ir", "quadrupole_coupling_size_MHz": 79.4, "highest_NQR_line_MHz": 43.0}, "Ir2": {"Vzz_1e21_V_per_m2": -3.19, "asymmetry": 0.41, "Vzz_axis": "at 63° to its shortest bond (to Ti)", "isotope": "191Ir", "quadrupole_coupling_size_MHz": 62.9, "highest_NQR_line_MHz": 32.3}}}, "ground_state": {"method": "r²SCAN", "program": "dft", "energy_above_hull_meV_per_atom": 21, "magnetic_order": "ferromagnetic"}, "notes_on_the_results": {"notes": ["By Löwdin's projections in the DFT code, Ir1's d orbitals hold 8.14 electrons, and dxy + dx²−y² − (dxz + dyz)/2 − dz² is +0.01, with z along the axis of Vzz; Ir2's d orbitals hold 8.11 electrons, and dxy + dx²−y² − (dxz + dyz)/2 − dz² is −0.02, with z along the axis of Vzz. These counts move charge from anions to cations, so they compare only between sites with like neighbours, and to about 0.03 electron. A positive imbalance makes Vzz more positive, but uneven p orbitals, which aren't counted, often outweigh it.", "The gradient at Ir1 and Ir2 is less sure than the known error says.", "At Ti, Mn1, Mn2 and Mn3, a coarser mesh of k-points may change the gradient by up to a quarter, or by 0.04 × 10²¹ V/m² where it is small.", "Where the asymmetry is near 1, Vzz's sign and axis say little."]}, "run_times": {"this_property": ["r²SCAN single point with electric field gradients (12 atoms, 1,050 k-points, spin-polarised): 2.5 min on 16 vCPUs (Intel Xeon).", "r²SCAN single point with electric field gradients on a coarser k-mesh as a check (12 atoms, 540 k-points, spin-polarised): 3.4 min on 4 vCPUs (Intel Xeon).", "r²SCAN single point (12 atoms, 540 k-points, spin-polarised): 96 s on 16 vCPUs (Intel Xeon).", "Together these used 79 vCPU-minutes."]}}